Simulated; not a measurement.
{"formula": "Mg2Zr2Rh3", "space_group": "R-3m", "property": "electric field gradients and quadrupole couplings", "method": {"name": "r²SCAN", "program": "dft", "known_error": "In our tests on 74 crystals, 83 quadrupole couplings of various elements lay typically 10% from the measured ones, and within 25% four times in five, though small ones can be far off."}, "notes": ["The gradients are for atoms at rest. Vzz is the tensor's principal value of largest size. A coupling is the size of eQVzz/h, for the isotope's tabulated quadrupole moment Q (Stone, IAEA, INDC(NDS)-0833, 2021). A site's number counts its element's sites in the structure's order."], "caution": "Some of these results are doubtful; see the notes after them.", "structure": {"cell": {"a": 4.565, "c": 21.322}, "sites": [["Mg", "6c", 0, 0, 0.1318], ["Zr", "6c", 0, 0, 0.3833], ["Rh", "3a", 0, 0, 0], ["Rh", "6c", 0, 0, 0.2586]], "relaxed_in": "r²SCAN", "starting_structure": "a calculated one from the Alexandria database"}, "values": {"sites": {"Mg": {"Vzz_1e21_V_per_m2": -1.43, "asymmetry": 0.0, "Vzz_axis": "along c (towards a neighbouring Rh)", "isotope": "25Mg", "quadrupole_coupling_size_MHz": 6.87, "highest_NQR_line_MHz": 2.06}, "Zr": {"Vzz_1e21_V_per_m2": 8.28, "asymmetry": 0.0, "isotope": "91Zr", "quadrupole_coupling_size_MHz": 35.2, "highest_NQR_line_MHz": 10.6}, "Rh1": {"Vzz_1e21_V_per_m2": -4.43, "asymmetry": 0.0}, "Rh2": {"Vzz_1e21_V_per_m2": 4.98, "asymmetry": 0.0}}}, "ground_state": {"method": "r²SCAN", "program": "dft", "energy_above_hull_meV_per_atom": 41, "magnetic_order": "none"}, "notes_on_the_results": {"notes": ["At Zr, Rh1 and Rh2, a coarser mesh of k-points may change the gradient by up to a quarter, or by 0.04 × 10²¹ V/m² where it is small."]}, "run_times": {"this_property": ["r²SCAN single point with electric field gradients (7 atoms, 4,000 k-points): 14 s on 16 vCPUs (AMD EPYC).", "r²SCAN single point with electric field gradients (7 atoms, 1,568 k-points): 25 s on 4 vCPUs (AMD EPYC).", "Together these used 5.4 vCPU-minutes."]}}